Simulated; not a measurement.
{"formula": "SrZn2As2", "space_group": "P-3m1", "property": "electric field gradients and quadrupole couplings", "method": {"name": "r²SCAN", "program": "dft", "known_error": "In our tests on 74 crystals, 83 quadrupole couplings of various elements lay typically 10% from the measured ones, and within 25% four times in five, though small ones can be far off."}, "notes": ["The gradients are for atoms at rest. Vzz is the tensor's principal value of largest size. A coupling is the size of eQVzz/h, for the isotope's tabulated quadrupole moment Q (Stone, IAEA, INDC(NDS)-0833, 2021)."], "caution": "The crystal's structure or ground state is in some doubt; see the notes after the results.", "structure": {"cell": {"a": 4.214, "c": 7.271}, "sites": [["Sr", "1a", 0, 0, 0], ["Zn", "2d", "1/3", "2/3", 0.3714], ["As", "2d", "1/3", "2/3", 0.7278]], "relaxed_in": "r²SCAN", "starting_structure": "a calculated one from the Materials Project"}, "values": {"sites": {"Sr": {"Vzz_1e21_V_per_m2": -1.1, "asymmetry": 0.0, "isotope": "87Sr", "quadrupole_coupling_size_MHz": 8.14, "highest_NQR_line_MHz": 1.36}, "Zn": {"Vzz_1e21_V_per_m2": 0.85, "asymmetry": 0.0, "isotope": "67Zn", "quadrupole_coupling_size_MHz": 2.51, "highest_NQR_line_MHz": 0.752}, "As": {"Vzz_1e21_V_per_m2": -2.71, "asymmetry": 0.0, "Vzz_axis": "along c (towards a neighbouring Zn)", "isotope": "75As", "quadrupole_coupling_size_MHz": 20.4, "highest_NQR_line_MHz": 10.2}}}, "ground_state": {"method": "r²SCAN", "program": "dft", "energy_above_hull_meV_per_atom": 0, "magnetic_order": "none"}, "notes_on_the_results": {"notes": ["By Löwdin's projections, As's p orbital along the axis of Vzz holds 1.53 electrons, and the two across it 1.48 each on average. These counts move charge from anions to cations, so they compare only between sites with like neighbours, and to about 0.03 electron. So small an imbalance says little about the gradient.", "The remaining notes are on the crystal's structure and ground state.", "Learned potentials relaxed some other structures of this formula and put them higher, and DFT didn't calculate them, so one may still be lower.", "At its size, the gap in r²SCAN is typically 20 to 40% too narrow, by our tests, and can be under half the real one."]}, "run_times": {"this_property": ["r²SCAN single point with electric field gradients (5 atoms, 375 k-points): 11 s on 4 vCPUs (AMD EPYC).", "r²SCAN single point (5 atoms, 375 k-points): 6 s on 4 vCPUs (AMD EPYC).", "Together these used 68 vCPU-seconds."]}}